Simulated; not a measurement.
{"formula": "Pb2PdBr6", "space_group": "P2_1/c", "property": "refractive index and optical absorption", "method": {"name": "r²SCAN+rVV10 by independent particles, moved to HSE06's gap, without excitons, local fields, phonons or spin–orbit coupling", "program": "dft", "known_error": "In our tests on 54 crystals with direct gaps over 1.2 eV, it missed the refractive index measured below the gap by 3% on average, while Abbe numbers were about a quarter too high, and absorption near the edge was often only half the measured."}, "notes": ["If p, d or f levels of Pb form a band edge, spin–orbit coupling mixes them, which can brighten a weak or forbidden transition, though not one that parity forbids, and can shrink the spread between polarisations.", "The onsets share the error of HSE06's gap. In our tests on nine compounds of Pd, Pt or Ir without moments, none an oxide, fluoride or chloride, HSE06 missed the measured gap by 0.3 eV on average, either way.", "If this is a halide perovskite, its gap with the coupling is far too narrow: in our tests by 0.5 eV with germanium, and in static cubic cells by 1.1 to 2.1 with tin and 1.5 with lead.", "Coordinates of k are in the reciprocal axes of the conventional cell.", "The remaining notes are on the crystal's structure and ground state.", "In our tests on compounds of Rh, Ir, Pd, Pt or Au with oxygen or a halogen, the gap in r²SCAN+rVV10 was typically 30 to 50% narrower than HSE06's, which may itself be too wide."], "structure": {"cell": {"a": 9.493, "b": 6.612, "c": 8.338, "beta": 90.5}, "sites": [["Pb", "4e", 0.2771, 0.0459, 0.6174], ["Pd", "2a", 0, 0, 0], ["Br", "4e", 0.0537, 0.193, 0.3453], ["Br", "4e", 0.2452, 0.6156, 0.4737], ["Br", "4e", 0.4418, 0.1466, 0.327]], "relaxed_in": "r²SCAN+rVV10", "starting_structure": "a calculated one from the Materials Project"}, "values": {"refractive_index_at_long_wavelengths": 2.39, "electronic_permittivity": 5.7, "refractive_index_at_589_nm": 2.65, "refractive_index_at_589_nm_by_polarisation": {"at 14° from a": 2.53, "along b": 2.67, "at 14° from c": 2.74}, "birefringence_at_long_wavelengths": 0.068, "birefringence_at_589_nm": 0.212, "abbe_number": null, "onset_of_direct_absorption_at_1_per_μm_eV": 2.52, "onset_above_band_gap_eV": 0.13, "onset_of_direct_absorption_at_10_per_μm_eV": 2.56, "direct_absorption_at_589_nm_per_μm": 0, "efficiency_of_an_ideal_solar_cell_0.5_μm_thick_by_direct_absorption_percent": 11.4}, "ground_state": {"method": "r²SCAN+rVV10", "program": "dft", "energy_above_hull_meV_per_atom": 1, "magnetic_order": "none"}, "notes_on_the_results": {"notes": ["Every transition is moved up by 1.09 eV, which makes the least direct gap 2.52 eV, as in HSE06. The band gap in HSE06 is 2.39 eV, and without phonons nothing is absorbed between the two.", "The transition across r²SCAN+rVV10's least direct gap, at a point near k = (0.5, 0.33, 0), is weak: its Kane energy 2|p|²/m is 0.21 eV, as a mean over polarisations. The first transition at that point whose mean Kane energy is 1 eV or more lies 2.18 eV higher. But absorption is strong just above that gap, so the transition across the least direct gap doesn't describe the edge.", "Some polarisation reaches 1 per μm at 2.52 eV, and at 2.70 eV all of them do, a spread of 0.18 eV. The first polarisation lies at 9° from c and the last along a, 83° apart.", "Up to 10 eV, the mean ε₂, smoothed, has peaks of 5.2 at 2.7 eV and 9.8 at 5.6 eV.", "The mean index rises by 0.9628 from 656 to 486 nm, for an Abbe number of 1.7, which doesn't count, since the crystal absorbs at or near those wavelengths.", "Sunlight (AM1.5G) offers 7.6 mA/cm² above the band gap of 2.39 eV, of which a film 500 nm thick on a mirror, with no reflection at its front, absorbs 5.9 by direct transitions. With only the radiative loss of a perfect absorber with that gap, a film's efficiency would be 11.4%."]}, "run_times": {"this_property": ["HSE06 single point with band energies (18 atoms, 36 k-points, bands at 11 k-points): 51 s on 32 vCPUs (AMD EPYC).", "r²SCAN+rVV10 single point with independent-particle optics (18 atoms, 36 k-points, 103 empty bands): 16 min on 4 vCPUs (AMD EPYC).", "r²SCAN+rVV10 single point with independent-particle optics (18 atoms, 36 k-points, 1 k-point for the optics, 39 empty bands): 17 s on 16 vCPUs (AMD EPYC).", "Together these used 95 vCPU-minutes."]}}